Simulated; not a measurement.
{"formula": "TlTbS2", "space_group": "R-3m", "property": "Seebeck coefficient against doping and temperature", "of": {"carriers": "holes"}, "method": {"name": "Boltzmann equation at a constant relaxation time, on HSE06's bands without spin–orbit coupling, as our own script fitted them to its levels and r²SCAN's", "program": "Our DFT code and BoltzTraP2 26.3.1", "known_error": "In our only tests with gaps over 1 eV in r²SCAN, on three oxides and TiCoSb, whose gaps reach 2.2 eV, it fell short of all 14 measured coefficients, typically by a third. Those tests were with spin–orbit coupling."}, "notes": ["BoltzTraP2 interpolated the bands from 259 k-points that symmetry leaves distinct, and misses further points near the edges by about 2 meV.", "Each mass is that of one parabolic band with as many holes and the same conductivity or Seebeck coefficient.", "The values without an axis are for grains of all orientations side by side.", "While one sign of carrier conducts, the coefficient depends on how the relaxation time changes with energy, and not on its length. The second set of values has scattering in proportion to the density of states, which in doped crystals missed measurements by more, nearly always falling short, and sometimes had the wrong sign.", "The highest power factor is sought among the dopings of 10¹⁷ to 10²¹ per cm³ that give the coefficient the carriers' own sign, and leave the Fermi level within 0.5 eV of the gap.", "Doping only moves the Fermi level in the static crystal's bands, which is crude at 10²¹ per cm³. Phonon drag and polarons are left out, and whether the crystal can be so doped or so heated isn't calculated.", "The remaining notes are on the crystal's structure and ground state.", "Tb is calculated as trivalent, with its 4f electrons held in the core, so their moment and levels are left out. Its PAW file is pslibrary's, regenerated with an added f projector that was set by agreement with VASP.", "The gap in r²SCAN+rVV10 is typically 20 to 30% too narrow, by our tests.", "With spin–orbit coupling a gap in r²SCAN+rVV10 is usually too narrow, so it needn't be nearer the real one than the gap without.", "The ground state's values with spin–orbit coupling are our DFT code's without it, plus the changes that VASP finds in r²SCAN, since our DFT code can't add it with our PAW files that hold 4f electrons in the core."], "caution": "Some of these results are doubtful; see the notes after them.", "structure": {"cell": {"a": 4.006, "c": 22.365}, "sites": [["Tl", "3a", 0, 0, 0], ["Tb", "3b", 0, 0, 0.5], ["S", "6c", 0, 0, 0.2337]], "relaxed_in": "r²SCAN+rVV10", "starting_structure": "a calculated one from the Materials Project"}, "values": {"net_doping_per_cm3": [1e+18, 1e+19, 1e+20, 1e+21], "seebeck_coefficient_microvolt_per_K": {"300 K": [363, 177, 53, null], "600 K": [456, 262, 102, null], "900 K": [512, 317, 143, null]}, "seebeck_coefficient_with_scattering_by_density_of_states_microvolt_per_K": {"300 K": [312, 133, 27, null], "600 K": [401, 209, 58, null], "900 K": [453, 258, 89, null]}, "seebeck_coefficient_by_axis_microvolt_per_K": {"a": {"300 K": [365, 179, 56, null], "600 K": [460, 266, 107, null], "900 K": [519, 324, 150, null]}, "c": {"300 K": [362, 176, 51, null], "600 K": [453, 259, 98, null], "900 K": [508, 312, 137, null]}}, "conductivity_over_relaxation_time_1e18_per_ohm_m_s": {"300 K": [0.085, 0.83, 7.3, null], "600 K": [0.079, 0.78, 7.1, null], "900 K": [0.074, 0.73, 6.8, null]}, "conductivity_over_relaxation_time_by_axis_1e18_per_ohm_m_s": {"a": {"300 K": [0.052, 0.52, 4.7, null], "600 K": [0.05, 0.49, 4.6, null], "900 K": [0.048, 0.47, 4.5, null]}, "c": {"300 K": [0.15, 1.5, 12, null], "600 K": [0.14, 1.4, 12, null], "900 K": [0.13, 1.3, 11, null]}}, "fermi_level_below_the_valence_band_top_eV": {"300 K": [-0.04, 0.03, 0.19, null], "600 K": [-0.14, -0.02, 0.18, null], "900 K": [-0.27, -0.08, 0.16, null]}, "conductivity_mass_in_electron_masses": {"300 K": [0.33, 0.34, 0.39, null], "600 K": [0.35, 0.36, 0.4, null], "900 K": [0.38, 0.38, 0.42, null]}, "seebeck_mass_in_electron_masses": {"300 K": [0.36, 0.36, 0.39, null], "600 K": [0.37, 0.37, 0.39, null], "900 K": [0.39, 0.39, 0.41, null]}, "highest_power_factor_over_relaxation_time_1e10_W_per_m_K2_s": {"300 K": 2.8, "600 K": 7.5, "900 K": 14}, "doping_at_that_power_factor_per_cm3": {"300 K": 2e+19, "600 K": 6e+19, "900 K": 1e+20}, "seebeck_coefficient_at_that_power_factor_microvolt_per_K": {"300 K": 137, "600 K": 135, "900 K": 131}, "gap_of_these_bands_eV": 2.12}, "ground_state": {"method": "r²SCAN+rVV10", "program": "our DFT code", "energy_above_hull_meV_per_atom": 0, "magnetic_order_without_4f_moments": "none"}, "notes_on_the_results": {"notes": ["The bands are r²SCAN's, corrected by a fit to HSE06's own levels at 78 k-points. Near the edges the fit misses a point that is left out of it by about 8 meV, on average.", "The bands have a gap of 2.12 eV, against a gap of 1.84 eV in r²SCAN. The 4f electrons of Tb are held in the core. That leaves out their moments, which would scatter the carriers, and their levels, which may lie in the gap and trap them.", "Within 0.3 eV of their top, the valence bands have maxima at the zone-boundary point k = (0, 0, 1.5) (one valley). Here k is in the reciprocal axes of the conventional cell. Valleys with a barrier of under 15 meV between them count as one.", "These bands leave out spin–orbit coupling, which our DFT code can't give with the PAW files that we made to hold 4f in the core. It would change the coefficient wherever it splits or moves a band's edge. In VASP's r²SCAN, the bands have a gap of 1.73 eV with it, and a gap of 1.84 eV without.", "A null Seebeck coefficient at one doping is where the Fermi level would lie over 0.5 eV beyond the gap, which wasn't calculated.", "The remaining notes are on the crystal's structure and ground state.", "The ground state's band edges weren't searched for again with spin–orbit coupling, so its gap with that may be too wide."]}, "run_times": {"this_property": ["Our DFT code, r²SCAN single point, 2 runs (4 atoms): 4 s (400 k-points) and 6 s (100 k-points) on 4 vCPUs (AMD EPYC).", "Our DFT code, r²SCAN single point with band energies, 10 runs (4 atoms, 100 k-points): from 4 s (bands at 11 k-points) to 9 s (bands at 183 k-points) on 4 vCPUs (AMD EPYC), summing to 58 s.", "Gaussian-process model of a hybrid's correction to the bands, 4 runs: 1 s each on 4 vCPUs (Intel Xeon), summing to 4 s.", "Our DFT code, HSE06 single point with band energies, 3 runs (4 atoms, 50 k-points, light settings): from 50 s (bands at 20 k-points) to 73 s (bands at 28 k-points) on 16 vCPUs (AMD EPYC), summing to 3.1 min.", "BoltzTraP2, band interpolation and Boltzmann transport (4 atoms, 3 bands, 259 irreducible k-points): 11 s on 4 vCPUs (Intel Xeon).", "BoltzTraP2, band interpolation and search for valleys (4 atoms, 3 bands, 259 irreducible k-points): 11 s on 4 vCPUs (Intel Xeon).", "Together these used 55 vCPU-minutes."]}}